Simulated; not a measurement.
{"series": "recombinative desorption, as the cover of the other sites changes (reaction: H* + H* → H₂(g); crystal: Si; face: (001)-2×1; a guest atom: with one Sb atom just under the site; at neighbouring atoms of two dimers in one row (Si–H and Si–H))", "what_changes": "the cover of the other sites", "about": "These values are gathered from the members' own records, and the series may have further members that aren't given here. A pair of members is compared in the methods that have both. The methods disagree on it if two put it in opposite orders, each by more than any stated margin, and it's otherwise too close to tell if one is within that margin. Signs are counted likewise. A percentage is null where the mean size is within the margin. Agreement between methods doesn't show that they're right.", "quantities": [{"quantity": "the barrier from the lowest earlier minimum on the surface to the saddle, in eV", "methods_and_checks": ["Plane-wave PAW DFT on slabs in the DFT code, with no zero-point terms. A learned potential proposed the structures, r²SCAN+rVV10 converged them, and any other method is a single point on those. This sort of step missed our check against measurements. Against 6 measured barriers to the desorption of H₂ from Si, Ge and diamond, and of HCl and HBr from Ge, with zero-point terms added and the lowest of our mechanisms for each, r²SCAN+rVV10 was off by 0.33 eV on average (15% of their mean size), and too high in 4. On the same structures the error was 0.34 eV (15%) in HSE06-D3(BJ), 0.43 eV (19%) in rev-vdW-DF2, 0.49 eV (21%) in RPBE. Of 8 differences over 0.3 eV between those cases, r²SCAN+rVV10 had the right sign in 8, and was off by 0.63 eV (39%) on average. Most of the references rest on desorption peaks with an assumed prefactor, and are uncertain by about 15%. The largest misses, on diamond, are each for one mechanism. RPBE has no dispersion term, so can put a state that dispersion binds, as it does a large adsorbed molecule, far too high. The methods' agreement is therefore also counted without it."], "members": [{"member": "H", "note": "Its own record lists a doubt.", "r²SCAN+rVV10": 1.55, "HSE06-D3(BJ)": 1.49, "rev-vdW-DF2": 1.42, "RPBE": 1.42}, {"member": "none", "note": "The program warned of one of its states in HSE06-D3(BJ).", "r²SCAN+rVV10": 2.2, "HSE06-D3(BJ)": 2.16, "rev-vdW-DF2": 1.89, "RPBE": 1.95}], "agreement": {"margin": 0.03, "all methods but RPBE": {"on_each_member's_sign": {"agree": 2, "disagree": 0}, "on_each_pair's_order": {"agree": 1, "disagree": 0}}, "all methods": {"on_each_member's_sign": {"agree": 2, "disagree": 0}, "on_each_pair's_order": {"agree": 1, "disagree": 0}}, "HSE06-D3(BJ) against r²SCAN+rVV10": {"on_each_member's_sign": {"agree": 2, "disagree": 0}, "on_each_pair's_order": {"agree": 1, "disagree": 0}, "mean_difference": -0.05, "mean_absolute_difference_as_percent_of_the_mean_size": 2.7, "mean_absolute_difference_in_changes_between_members_as_percent_of_their_mean_size": 3.1}, "rev-vdW-DF2 against r²SCAN+rVV10": {"on_each_member's_sign": {"agree": 2, "disagree": 0}, "on_each_pair's_order": {"agree": 1, "disagree": 0}, "mean_difference": -0.22, "mean_absolute_difference_as_percent_of_the_mean_size": 11.7, "mean_absolute_difference_in_changes_between_members_as_percent_of_their_mean_size": 27.7}, "RPBE against r²SCAN+rVV10": {"on_each_member's_sign": {"agree": 2, "disagree": 0}, "on_each_pair's_order": {"agree": 1, "disagree": 0}, "mean_difference": -0.19, "mean_absolute_difference_as_percent_of_the_mean_size": 10.1, "mean_absolute_difference_in_changes_between_members_as_percent_of_their_mean_size": 18.5}}}, {"quantity": "the largest rise on the whole way from the reactants to the products, any desorption included, in eV", "methods_and_checks": ["Plane-wave PAW DFT on slabs in the DFT code, with no zero-point terms. A learned potential proposed the structures, r²SCAN+rVV10 converged them, and any other method is a single point on those. This sort of step missed our check against measurements. Against 6 measured barriers to the desorption of H₂ from Si, Ge and diamond, and of HCl and HBr from Ge, with zero-point terms added and the lowest of our mechanisms for each, r²SCAN+rVV10 was off by 0.33 eV on average (15% of their mean size), and too high in 4. On the same structures the error was 0.34 eV (15%) in HSE06-D3(BJ), 0.43 eV (19%) in rev-vdW-DF2, 0.49 eV (21%) in RPBE. Of 8 differences over 0.3 eV between those cases, r²SCAN+rVV10 had the right sign in 8, and was off by 0.63 eV (39%) on average. Most of the references rest on desorption peaks with an assumed prefactor, and are uncertain by about 15%. The largest misses, on diamond, are each for one mechanism. RPBE has no dispersion term, so can put a state that dispersion binds, as it does a large adsorbed molecule, far too high. The methods' agreement is therefore also counted without it."], "members": [{"member": "H", "note": "Its own record lists a doubt.", "r²SCAN+rVV10": 1.55, "HSE06-D3(BJ)": 1.49, "rev-vdW-DF2": 1.42, "RPBE": 1.42}, {"member": "none", "note": "The program warned of one of its states in HSE06-D3(BJ).", "r²SCAN+rVV10": 2.2, "HSE06-D3(BJ)": 2.16, "rev-vdW-DF2": 1.89, "RPBE": 1.95}], "agreement": {"margin": 0.03, "all methods but RPBE": {"on_each_member's_sign": {"agree": 2, "disagree": 0}, "on_each_pair's_order": {"agree": 1, "disagree": 0}}, "all methods": {"on_each_member's_sign": {"agree": 2, "disagree": 0}, "on_each_pair's_order": {"agree": 1, "disagree": 0}}, "HSE06-D3(BJ) against r²SCAN+rVV10": {"on_each_member's_sign": {"agree": 2, "disagree": 0}, "on_each_pair's_order": {"agree": 1, "disagree": 0}, "mean_difference": -0.05, "mean_absolute_difference_as_percent_of_the_mean_size": 2.7, "mean_absolute_difference_in_changes_between_members_as_percent_of_their_mean_size": 3.1}, "rev-vdW-DF2 against r²SCAN+rVV10": {"on_each_member's_sign": {"agree": 2, "disagree": 0}, "on_each_pair's_order": {"agree": 1, "disagree": 0}, "mean_difference": -0.22, "mean_absolute_difference_as_percent_of_the_mean_size": 11.7, "mean_absolute_difference_in_changes_between_members_as_percent_of_their_mean_size": 27.7}, "RPBE against r²SCAN+rVV10": {"on_each_member's_sign": {"agree": 2, "disagree": 0}, "on_each_pair's_order": {"agree": 1, "disagree": 0}, "mean_difference": -0.19, "mean_absolute_difference_as_percent_of_the_mean_size": 10.1, "mean_absolute_difference_in_changes_between_members_as_percent_of_their_mean_size": 18.5}}}, {"quantity": "the reaction energy, in eV", "methods_and_checks": ["Plane-wave PAW DFT on slabs in the DFT code, with no zero-point terms. A learned potential proposed the structures, r²SCAN+rVV10 converged them, and any other method is a single point on those. This sort of step missed our check against measurements. Against 6 measured barriers to the desorption of H₂ from Si, Ge and diamond, and of HCl and HBr from Ge, with zero-point terms added and the lowest of our mechanisms for each, r²SCAN+rVV10 was off by 0.33 eV on average (15% of their mean size), and too high in 4. On the same structures the error was 0.34 eV (15%) in HSE06-D3(BJ), 0.43 eV (19%) in rev-vdW-DF2, 0.49 eV (21%) in RPBE. Of 8 differences over 0.3 eV between those cases, r²SCAN+rVV10 had the right sign in 8, and was off by 0.63 eV (39%) on average. Most of the references rest on desorption peaks with an assumed prefactor, and are uncertain by about 15%. The largest misses, on diamond, are each for one mechanism. RPBE has no dispersion term, so can put a state that dispersion binds, as it does a large adsorbed molecule, far too high. The methods' agreement is therefore also counted without it."], "members": [{"member": "H", "note": "Its own record lists a doubt.", "r²SCAN+rVV10": 1.25, "HSE06-D3(BJ)": 1.13, "rev-vdW-DF2": 1.12, "RPBE": 0.96}, {"member": "none", "note": "The program warned of one of its states in HSE06-D3(BJ).", "r²SCAN+rVV10": 2.06, "HSE06-D3(BJ)": 2.05, "rev-vdW-DF2": 1.73, "RPBE": 1.63}], "agreement": {"margin": 0.03, "all methods but RPBE": {"on_each_member's_sign": {"agree": 2, "disagree": 0}, "on_each_pair's_order": {"agree": 1, "disagree": 0}}, "all methods": {"on_each_member's_sign": {"agree": 2, "disagree": 0}, "on_each_pair's_order": {"agree": 1, "disagree": 0}}, "HSE06-D3(BJ) against r²SCAN+rVV10": {"on_each_member's_sign": {"agree": 2, "disagree": 0}, "on_each_pair's_order": {"agree": 1, "disagree": 0}, "mean_difference": -0.065, "mean_absolute_difference_as_percent_of_the_mean_size": 3.9, "mean_absolute_difference_in_changes_between_members_as_percent_of_their_mean_size": 13.6}, "rev-vdW-DF2 against r²SCAN+rVV10": {"on_each_member's_sign": {"agree": 2, "disagree": 0}, "on_each_pair's_order": {"agree": 1, "disagree": 0}, "mean_difference": -0.23, "mean_absolute_difference_as_percent_of_the_mean_size": 13.9, "mean_absolute_difference_in_changes_between_members_as_percent_of_their_mean_size": 24.7}, "RPBE against r²SCAN+rVV10": {"on_each_member's_sign": {"agree": 2, "disagree": 0}, "on_each_pair's_order": {"agree": 1, "disagree": 0}, "mean_difference": -0.36, "mean_absolute_difference_as_percent_of_the_mean_size": 21.8, "mean_absolute_difference_in_changes_between_members_as_percent_of_their_mean_size": 17.3}}}]}